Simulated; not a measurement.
{"formula": "RuGe4P4", "space_group": "P1", "property": "band gap", "method": {"name": "HSE06, without phonons or spin–orbit coupling, but for the values that name the coupling", "program": "dft"}, "notes": ["Coordinates of k are in the reciprocal axes of the conventional cell."], "structure": {"cell": {"a": 5.081, "b": 5.783, "c": 6.339, "alpha": 85.69, "beta": 68.44, "gamma": 70.76}, "sites": [["Ru", "1a", 0, 0, 0], ["Ge", "1a", 0.2368, 0.3325, 0.4289], ["Ge", "1a", 0.3567, 0.5804, 0.881], ["Ge", "1a", 0.6673, 0.7642, 0.224], ["Ge", "1a", 0.8401, 0.9642, 0.6855], ["P", "1a", 0.1535, 0.0059, 0.3098], ["P", "1a", 0.3295, 0.2116, 0.7631], ["P", "1a", 0.6307, 0.3915, 0.1179], ["P", "1a", 0.7639, 0.6296, 0.562]], "relaxed_in": "r²SCAN", "starting_structure": "a calculated one from the Alexandria database"}, "values": {"band_gap_eV": 1.91, "gap_type": "indirect", "valence_top_at": "Γ", "conduction_bottom_at": "zone-boundary point k = (0.5, 0, 0.5)", "least_direct_gap_eV": 2.0, "least_direct_gap_at": "zone-boundary point k = (0.5, 0, 0.5)", "band_gap_with_spin_orbit_eV": 1.9}, "ground_state": {"method": "r²SCAN", "program": "dft", "energy_above_hull_meV_per_atom": 34, "band_gap_eV": 1.27, "magnetic_order": "none"}, "notes_on_the_results": {"notes": ["The gap with spin–orbit coupling is HSE06's, less the 0.01 eV that the coupling takes from the gap in r²SCAN on this structure."], "on_the_method": {"known_error": "In our tests on 13 compounds of Ru, Rh or Os without moments, to which it gave under 2.3 eV, HSE06's gap was always wider than the measured one, by 0.35 eV on average."}}, "run_times": {"this_property": ["HSE06 single point with band energies (9 atoms, 96 k-points, bands at 7 k-points): 48 s on 16 vCPUs (AMD EPYC).", "r²SCAN+SOC single point with band energies (9 atoms, 75 k-points, with a search for the band edges over many further k-points): 28 s on 16 vCPUs (AMD EPYC).", "Together these used 20 vCPU-minutes.", "Of these, the runs added for a study of the band edges with spin–orbit coupling (methods run: r²SCAN+SOC) used 7.5 vCPU-minutes.", "A calculation may also rest on runs that weren't added for it."]}}